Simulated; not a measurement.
{"formula": "Y3CuO6", "space_group": "P-1", "property": "doping limits", "method": {"name": "r²SCAN supercells of the charged native defects, at one k-point, corrected for their size, and set against HSE06's band edges", "program": "VASP 6.6.1, with our DFT code for the band edges and the permittivity, and pydefect 0.10.1 for the correction", "known_error": "Where two crystals' limits differed by 0.75 eV or more, the one with the lower value had reached the higher measured carrier density in 26 of 26 p-type pairs, mostly against three oxides, and 36 of 47 n-type ones, and in wide gaps the limits can be too hopeful by 0.7 eV or more."}, "notes": ["The limits are from vacancies of Y, Cu and O; interstitial Y, Cu and O; the antisites O on Y, O on Cu, Y on O and Cu on O. Net charges are in brackets, with any spin. With its electrons paired, each is taken at its usual charges, or, if it has none, at growing charges of both signs, up to one that is too great for it, and beyond 4 only as far as its ions' full charges lead. Unpaired electrons are tried where one of those states has a level for them. A listed state needn't be the defect's stable one anywhere in the gap, and at a high charge may include carriers that the host traps beside it. The supercell has 60 atoms, and its images lie 9.9 Å apart. There, at one mean-value k-point, away from Γ, VASP relaxed 94 defect structures with PBEsol, and then, with r²SCAN, each defect's best at each charge that it held. A relaxation stops, often at its first step in the second functional, once it is predicted to gain under 4 meV more in the first or 8 meV in the second, and that gain is counted. One that runs out of steps may have up to 50 meV left. The size correction (after Kumagai and Oba) uses a static permittivity of 12 to 21 by axis.", "A limit is the Fermi level at which the first of these native defects costs nothing, and says nothing of whether a dopant dissolves or is shallow.", "The remaining notes are on the crystal's structure and ground state.", "In our tests on oxides and fluorides of Cu or Ag that is beyond divalent, the gap in r²SCAN was typically 45 to 65% narrower than HSE06's, which may itself be too wide."], "caution": "Some of these results are doubtful; see the notes after them.", "structure": {"cell": {"a": 3.579, "b": 5.394, "c": 6.826, "alpha": 91.11, "beta": 102.29, "gamma": 91.53}, "sites": [["Y", "1a", 0, 0, 0], ["Y", "2i", 0.3908, 0.468, 0.73], ["Cu", "1b", 0, 0, 0.5], ["O", "2i", 0.1236, 0.8049, 0.302], ["O", "2i", 0.1499, 0.2904, 0.388], ["O", "2i", 0.4798, 0.7428, 0.9788]], "relaxed_in": "r²SCAN", "starting_structure": "a calculated one from the Open Quantum Materials Database"}, "values": {"host_band_gap_eV": 2.26, "p_type_limit_above_valence_band_eV": 0.53, "n_type_limit_below_conduction_band_eV": -0.1, "growth_for_these_limits": "the only one that competing phases leave", "are_only_lower_bounds": true}, "ground_state": {"method": "r²SCAN", "program": "our DFT code", "energy_above_hull_meV_per_atom": 20, "magnetic_order": "none"}, "notes_on_the_results": {"notes": ["Aligned by the mean electrostatic potential, HSE06's valence-band top lies 0.73 eV below r²SCAN's, and its conduction-band bottom 0.46 eV above r²SCAN's, whose gap is 1.07 eV with the supercell's settings. The chemical potentials are bounded by the crystal's competing phases, calculated in our DFT code with r²SCAN at 0 K, and by O₂ at 1000 K and 1 bar, with free energies from CODATA and the NIST-JANAF tables. Any lower form of its own formula is ignored. These energies put the crystal 20 meV per atom above its competing phases of other formulas, which is within the functional's error, so it is taken as level with them, which narrows the chemical potentials' range or fixes them.", "p-type limit: 0.53 eV, counted from the valence-band top into the gap. With the Fermi level there, the O vacancy (2+) costs nothing. This is with chemical potentials, counted from the elements at 0 K, of −9.65 eV for Y, −1.82 eV for Cu and −0.02 eV for O, in equilibrium with solid Y₂O₃ from the Materials Project, solid Y₂O₂(O₂) (structure by analogy) and solid YCu₂O₄ from the Materials Project. By these energies the crystal can't form from O₂ at 1000 K and 1 bar (−1.10 eV for O). The limit depends on how stable solid Y₂O₂(O₂) really is, for which only a predicted structure was used.", "In that growth, with the Fermi level at the valence-band top, the formation energies, in the order in which the donors would pin it, are −1.05 eV for the O vacancy (2+), −0.61 eV for interstitial Cu (3+), −0.34 eV for Cu on O (4+, spin 1/2), −0.28 eV for Cu on O (5+), −0.22 eV for Y on O (4+, spin 1/2), −0.08 eV for interstitial Cu (2+, spin 1/2), 0.26 eV for Cu on O (3+), 0.50 eV for interstitial Y (2+, spin 1/2), 1.35 eV for interstitial Y (3+), 2.41 eV for Y on O (5+), 2.27 eV for Y on O (3+, spin 1), 1.98 eV for Cu on O (2+, spin 1/2), 3.30 eV for Cu on O (+, spin 1) and 3.69 eV for O on Y (+). Where a defect costs more at a greater charge, by these energies it never takes that charge with the Fermi level in the gap. Around the O vacancy (2+), its 4 nearest Y (at first 2.20 to 2.28 Å away) move about 0.3 Å outwards, and its nearest O (at first 2.65 Å away) moves about 0.35 Å inwards.", "n-type limit: −0.10 eV, counted from the conduction-band bottom into the gap, and so inside the band. Only with the Fermi level there would interstitial O (2−) cost nothing. By HSE06's edges that is too near the edge to tell whether n-type doping is hindered. This is in the same growth. The limit depends on how stable solid Y₂O₂(O₂) really is, for which only a predicted structure was used.", "In that growth, with the Fermi level at the conduction-band bottom, the formation energies, in the order in which the acceptors would pin it, are 0.20 eV for interstitial O (2−), 0.34 eV for the Cu vacancy (3−), 1.04 eV for the Y vacancy (3−), 0.46 eV for interstitial O (−, spin 1/2), 1.57 eV for O on Y (3−), 1.24 eV for the Cu vacancy (2−, spin 1/2), 1.49 eV for the Y vacancy (2−, spin 1/2), 1.82 eV for O on Y (2−, spin 1/2), 1.79 eV for O on Y (−) and 1.89 eV for O on Cu (−). Where a defect costs more at a greater charge, by these energies it never takes that charge with the Fermi level in the gap. Interstitial O (2−) has 6 Y at 2.42 to 2.45 Å and 8 O at 2.48 to 2.84 Å.", "O on Y (3+), O on Y (2+) and O on Cu (+) are left out, since each doesn't hold that charge here, and takes electrons from the valence band or from distant atoms. Y on O (+), Y on O (2+), O on Y (5−), O on Y (4−), O on Cu (3−), O on Cu (2−), Y on O (−) and Cu on O (−) are left out, since each doesn't hold that charge here, and gives electrons to the conduction band or to distant atoms. Whether a defect holds a charge was tested only in PBEsol or r²SCAN, so a state that is left out might be held with the Fermi level between r²SCAN's band edge and HSE06's. Both limits lie beyond r²SCAN's own band edges, so such a state could pin the Fermi level sooner. Cu on Y wasn't calculated, being neutral at the ions' usual charges. But such an added ion may take another charge, so a limit may be too hopeful. One of the runs for each of Y on O (3+, spin 1), Y on O (5+), Cu on O (5+) and O on Y (5−) gave no usable energy, so a cheaper form may have been missed. A hole or an electron in a wide orbital that is made of a band's own states is taken to move with that band's edge from r²SCAN to HSE06. The formation energies above include that change, which is 0.46 eV for Cu on O (2+, spin 1/2).", "A self-trapped hole in the perfect crystal, which isn't counted here, costs nothing with the Fermi level at least 0.58 eV above the valence-band top, so by this method it pins the Fermi level there first.", "A self-trapped electron in the perfect crystal, which isn't counted here, costs nothing with the Fermi level at least 0.42 eV below the conduction-band bottom, so by this method it pins the Fermi level there first."]}, "run_times": {"this_property": ["Our DFT code, r²SCAN single point (10 atoms, 84 k-points): 9 s on 4 vCPUs (AMD EPYC).", "Our DFT code, HSE06 single point with band energies (10 atoms, 128 k-points, bands at 1 k-point): 2.6 min on 16 vCPUs (AMD EPYC).", "Our DFT code, r²SCAN single point with band energies (10 atoms, 144 k-points, bands at 4 k-points): 10 s on 4 vCPUs (AMD EPYC).", "Our DFT code, r²SCAN DFPT Γ-point phonons, permittivity and Born charges with their ground state (10 atoms, 192 k-points, further k-points of its own for the field's response): 38 s on 16 vCPUs (Intel Xeon).", "pydefect, finite-size charge corrections, 114 runs: 2 to 5 s each on 4 vCPUs, summing to 4.9 min.", "Its runs, timed or not, include those on the perfect crystal, and any on an element, but not those behind its hull of competing phases."]}}